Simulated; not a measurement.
{"formula": "ZrCrMn", "space_group": "Pm", "property": "magnetic ground state among collinear orders", "method": {"name": "r²SCAN", "program": "dft", "known_error": "On metals of V to Ni other than oxides and halides in our tests, it told rightly whether a magnet has a net moment or is an antiferromagnet in 82 of 96, made strong magnets' net moments 14% too large on average, and gave moments to 13 of 22 that have no magnetic order. Its competing phases and elements may have used any of our builds. Put on one zero, their energies agreed within 0.13 meV per atom in nine of ten, but about one magnetic run in fifty ended in another state."}, "notes": ["The moments are spins alone, and a site's is that within a sphere whose radius is about 0.4 of its atom's shortest bond.", "A label such as Zr1 counts that element's sites, in the structure's order.", "Moments that are too large can reverse the polarisation's sign, as they do in iron.", "r²SCAN puts the magnetic metals Cr, Fe and Co too low in energy beside many of their compounds, so one that has been made can seem unstable, most of all where that element is among its competing phases.", "In our tests r²SCAN made most magnetic metals' net moments too large, a few by over half. A weak moment can be several times too large, and even a large one may not be real.", "r²SCAN's large moments on Cr or Mn made several metals' volumes over 5% too large in our tests."], "caution": "Some of these results are doubtful; see the notes after them.", "values": {"magnetic_order": "ferrimagnetic", "kind_of_order_is_decided_in_this_method": true, "net_moment_μB_per_formula_unit": 0.02, "magnetisation_T": 0.004, "site_moments_μB": {"Zr1": 0.03, "Zr2": 0.06, "Cr3": 2.73, "Cr1": 2.68, "Cr2": -2.63, "Mn1": -3.13, "Mn3": -3.17, "Mn2": -3.17, "Mn4": 3.24}, "spin_polarisation_at_fermi_level_percent": -23, "list_of_orders": [{"order": "the ground state's order (spins opposed in all of the Mn–Mn pairs at 2.52 Å, all of the Cr–Cr pairs at 2.52 Å, 3/4 of the Cr–Mn pairs at 2.57 Å, half of the Mn–Mn pairs at 2.57 Å and all of the Cr–Mn pairs at 2.59 Å)", "energy_meV_per_magnetic_atom": -340}, {"order": "spins opposed in none of the Mn–Mn pairs at 2.52 Å, none of the Cr–Cr pairs at 2.52 Å, all of the Cr–Mn pairs at 2.57 Å, all of the Mn–Mn pairs at 2.57 Å and all of the Cr–Mn pairs at 2.59 Å", "energy_meV_per_magnetic_atom": -309}, {"order": "spins opposed in none of the Mn–Mn pairs at 2.52 Å, none of the Cr–Cr pairs at 2.52 Å, all of the Cr–Mn pairs at 2.57 Å, none of the Mn–Mn pairs at 2.57 Å and none of the Cr–Mn pairs at 2.59 Å", "energy_meV_per_magnetic_atom": -301}, {"order": "Cr opposed to Mn (spins opposed in none of the Mn–Mn pairs at 2.52 Å, none of the Cr–Cr pairs at 2.52 Å, all of the Cr–Mn pairs at 2.57 Å, none of the Mn–Mn pairs at 2.57 Å and all of the Cr–Mn pairs at 2.59 Å)", "energy_meV_per_magnetic_atom": -228}, {"order": "parallel spins on Cr and Mn with Zr opposed (1.8 to 2.1 μB on Cr)", "energy_meV_per_magnetic_atom": 0}]}, "structure": {"cell": {"a": 5.173, "b": 8.503, "c": 5.177, "beta": 118.82}, "sites": [["Zr", "2c", 0, 0.1861, 0], ["Zr", "2c", 0.3354, 0.3124, 0.6622], ["Cr", "1a", 0.4871, 0, 0.519], ["Cr", "1a", 0.9946, 0, 0.5089], ["Cr", "2c", 0.6704, 0.2519, 0.3282], ["Mn", "1a", 0.4942, 0, 0.008], ["Mn", "1b", 0.3494, 0.5, 0.1509], ["Mn", "1b", 0.8492, 0.5, 0.6505], ["Mn", "1b", 0.8575, 0.5, 0.1404]], "relaxed_in": "r²SCAN", "starting_structure": "a calculated one from the Materials Project"}, "ground_state": {"method": "r²SCAN", "program": "dft", "energy_above_hull_meV_per_atom": 59}, "notes_on_the_results": {"notes": ["By their coarse meshes of k-points, the list's energies can be several meV off.", "The polarisation is averaged over about 0.1 eV, and is negative since it favours the minority spin.", "The crystal's relaxation began in space group Amm2 with 12 atoms in the primitive cell, and didn't keep that symmetry.", "Spins are opposed in all of the Cr1–Mn1 pairs at 2.51 Å and in all of the Mn3–Mn4 pairs at 2.52 Å.", "This is the lowest state found from 77 collinear starts. The list's distances and energies, per Cr or Mn atom, are from rougher runs with fewer k-points, on one structure from earlier in the search, far from the final one. With the two compared states relaxed and with the full k-points, this state lies 14.6 meV per Cr or Mn atom below the state that parallel spins led to. Some spins of a parallel start turned over by themselves, so there is no relaxed parallel state to compare with. The list leaves out further states, from −295 up.", "By our own fit to the orders' energies, the couplings compete. So a non-collinear order, which this search leaves out, may be lower."]}}